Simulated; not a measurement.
{"material": "P6₃/mcm Ti₅Si₃(0001) on P6₃/mmc Cr₂AlC(0001)", "family": "joints between two conductors", "design": {"substrate": "Cr2AlC", "film": "Ti5Si3", "fit": 1}, "method": "One abrupt interface between two stoichiometric slabs in vacuum, at 0 K, with the film strained to the substrate. Indices are on the axes of each space group's standard setting. Each crystal was relaxed beforehand in r²SCAN+rVV10 in VASP. The learned potential PET-MAD ranked its faces and endings, and with D3 chose the arrangement, and but for magnetic metals and some other magnets set the film's thinning and inner displacements and each slab's far face, which DFT holds as they are. r²SCAN+rVV10 in our DFT code (PAW, 480 eV, dipole correction) relaxed up to 6 Å on each side of the interface, and the same atoms of each slab alone, for up to three pairs of endings. The values are those of the pair with the highest work of separation less the cost of its two cuts, which is the potential's less what the bare slabs gain in DFT.", "check_against_measurements": {"summary": "The works were compared with published values for 30 pairs. The 6 pairs of solid elements, whose values rest on estimated surface energies, were 0.27 J/m² off (root mean square), but the 24 of a metal on a carbide, nitride or boride, mostly measured as liquid drops and then raised by 28% (the median by which the solid metals' calculated surface energies exceed their liquids' measured surface tensions), were 1.3 J/m² too high on average, and their differences hardly beat predicting none (1.15 against 1.26 J/m²). The work functions of 41 faces, nearly all of elements, were 0.31 eV off, and 0.11 eV too low on average. Works between other compounds, and the distance, are unchecked. About a fifth of the library was added after this comparison: most of its magnets, ordered alloys and semimetals, every crystal of over 24 atoms, and those with Pr, Nd or a noble gas.", "properties": {"work of separation": {"bar": "missed, with an error in a change of 1.18 J/m², against a bar of 0.45 and 1.44 for predicting no change", "least_change_taken_as_resolved": "1.45 J/m²"}, "contact potential": {"bar": "missed, with an error in a change of 0.41 eV, against a bar of 0.30 and 0.82 for predicting no change", "least_change_taken_as_resolved": "0.45 eV"}}}, "warnings": ["Cr₂AlC is taken to have no magnetic order, and so has no spin here, whether or not r²SCAN would give it a moment.", "Nothing tests how far the two crystals would react in time, or whether this interface could be grown. Other faces, endings or oxygen contents can give very different values."], "substrate": {"formula": "Cr2AlC", "space_group": "P6_3/mmc", "lattice_lengths_A": [2.824, 2.824, 12.603], "face": "(0001)", "cells_in_the_ending": 1, "outer_planes_before_relaxing": "Cr, C at 1.1 Å, Cr at 2.1 Å", "on_the_relaxed_bare_face": "each element's outermost atom lies at a depth of 0.0 Å for Cr, 1.0 Å for C and 4.2 Å for Al", "bare_work_function_eV": 4.72}, "film": {"formula": "Ti5Si3", "space_group": "P6_3/mcm", "lattice_lengths_A": [7.44, 7.44, 5.104], "face": "(0001)", "cells_in_the_ending": 1, "outer_planes_before_relaxing": "Ti₃Si₃, Ti₂ at 1.3 Å, Ti₃Si₃ at 2.6 Å", "on_the_relaxed_bare_face": "each element's outermost atom lies at a depth of 0.0 Å for Si and 0.2 Å for Ti", "note": "The lattice lengths are the unstrained crystal's, and the bare levels the strained film's.", "bare_work_function_eV": 4.41}, "fit": "1 cell of Ti₅Si₃(0001) on 7 of Cr₂AlC(0001), with [11-20] along [5-4-10], in 48.4 Å² and 96 atoms; the film is strained by +0.4% and +0.4% in the plane and −0.1% along its normal", "values": {"work_of_separation_J_per_m2": 5.06, "shortest_distance_across_A": 2.42, "contact_potential_eV": -0.31}, "standard_errors": {}, "definitions": {"work_of_separation_J_per_m2": "The energy to part the interface into two relaxed slabs, with the film still strained.", "shortest_distance_across_A": "The shortest distance between an atom of the substrate and one of the film.", "contact_potential_eV": "The film's work function less the substrate's, on the bare faces that join."}, "search": ["the learned potential PET-MAD, with D3's dispersion, relaxed 128 placings of 6 pairs of endings, and has a work of separation of 5.14 J/m² for this one", "Cr₂AlC ends, before relaxing and in one cell of its face, in Cr, C at 1.1 Å, Cr at 2.1 Å", "Ti₅Si₃ ends, before relaxing and in one cell of its face, in Ti₃Si₃, Ti₂ at 1.3 Å, Ti₃Si₃ at 2.6 Å"], "other_endings": ["in the same DFT with Ti₅Si₃ ending in Ti, Ti₃Si₃ at 1.3 Å, Ti₂ at 2.6 Å (the cut goes through a plane of Ti₂, and leaves it partly filled, with Ti), which ranks 0.88 J/m² behind: contact potential −1.45 eV and work of separation 4.23 J/m², with a bare work function of 3.27 eV for Ti₅Si₃ and Ti–Cr nearest across (its joined cell's furthest atom, of Ti, moved 0.55 Å)", "in the same DFT with Ti₅Si₃ ending in Ti₂, Ti₃Si₃ at 1.3 Å, Ti₂ at 2.6 Å, which ranks 1.15 J/m² behind: contact potential −1.79 eV and work of separation 3.93 J/m², with a bare work function of 2.93 eV for Ti₅Si₃ and Ti–Cr nearest across (its joined cell's furthest atom, of Cr, moved 0.49 Å)"], "bonding": "shortest distance across 2.42 Å (Si–Cr, the film's atom first); contacts within 1.17 times their covalent radii and 0.7 Å of both atoms' shortest: Si–Cr 18.6 per nm² at 2.42–2.75 Å, Ti–Cr 20.7 per nm² at 2.58–2.93 Å", "structure": {"cell_A": [[-1.412, 7.338, 0.0], [-5.648, -4.892, 0.0], [0.0, 0.0, 38.4]], "symbols": "Al Cr C Cr Al Cr C Cr Al Cr C Cr Al Cr C Cr Al Cr C Cr Al Cr C Cr Al Cr C Cr Al Cr C Cr Al Cr C Cr Al Cr C Cr Al Cr C Cr Al Cr C Cr Al Cr C Cr Al Cr C Cr Ti Ti Ti Ti Ti Si Si Si Ti Ti Ti Ti Ti Si Si Si Ti Ti Ti Ti Ti Si Si Si Ti Ti Ti Ti Ti Si Si Si Ti Ti Ti Ti Ti Si Si Si", "substrate_atoms": 56, "positions_from_the_learned_potential_A": [[-4.24, -0.81, 7.19], [-2.82, -1.63, 9.37], [-4.24, -2.44, 10.43], [-4.24, -0.81, 11.51], [-2.84, -1.63, 13.6], [-4.27, -0.85, 15.75], [-4.26, -2.42, 16.88], [-2.78, -1.61, 17.85], [-5.65, 1.64, 7.19], [-4.24, 0.82, 9.37], [-5.65, 0.0, 10.43], [-5.65, 1.63, 11.51], [-4.23, 0.81, 13.61], [-5.65, 1.58, 15.7], [-5.66, -0.04, 16.88], [-4.21, 0.83, 17.81], [-2.83, 1.64, 7.19], [-1.41, 0.82, 9.37], [-2.82, 0.0, 10.43], [-2.82, 1.63, 11.51], [-1.4, 0.83, 13.6], [-2.78, 1.65, 15.7], [-2.82, -0.0, 16.72], [-1.41, 0.76, 17.85], [-4.24, 4.08, 7.19], [-2.82, 3.26, 9.37], [-4.24, 2.45, 10.43], [-4.24, 4.08, 11.51], [-2.82, 3.27, 13.61], [-4.28, 4.1, 15.71], [-4.24, 2.44, 16.71], [-2.86, 3.28, 17.81], [-5.65, -3.26, 7.19], [-5.65, 3.26, 9.37], [-5.65, -4.89, 10.43], [-5.65, -3.26, 11.51], [-5.66, 3.26, 13.61], [-5.65, -3.22, 15.75], [-1.41, 7.33, 16.72], [-5.65, 3.22, 17.82], [-1.42, 4.08, 7.19], [-5.65, -1.63, 9.37], [-1.41, 2.45, 10.43], [-1.41, 4.08, 11.51], [-5.65, -1.63, 13.61], [-1.37, 4.06, 15.75], [-1.38, 2.45, 16.88], [-5.65, -1.64, 18.21], [-1.42, -0.81, 7.19], [-1.41, 5.71, 9.37], [-2.82, 4.9, 10.43], [-1.41, -0.81, 11.51], [-1.41, 5.69, 13.6], [-1.41, -0.82, 15.65], [-2.83, 4.89, 16.72], [-1.45, 5.73, 17.85], [-5.66, -1.63, 31.21], [-1.42, -0.82, 31.21], [-2.5, 1.83, 29.8], [-4.6, 4.26, 29.8], [-5.65, 1.23, 29.8], [-5.62, -3.93, 30.04], [-3.69, -0.45, 30.04], [-2.02, 4.37, 30.04], [-1.42, -0.82, 28.72], [-5.66, -1.63, 28.72], [-6.01, 3.05, 27.42], [-3.89, 0.61, 27.42], [-2.83, 3.66, 27.42], [-1.47, 1.48, 27.38], [-3.39, -2.02, 27.38], [-6.46, 0.52, 27.38], [-5.66, -1.63, 26.15], [-1.42, -0.82, 26.15], [-2.48, 1.83, 24.87], [-4.6, 4.28, 24.87], [-5.66, 1.22, 24.87], [-5.6, -3.94, 24.87], [-3.69, -0.43, 24.87], [-2.03, 4.36, 24.87], [-1.42, -0.82, 23.57], [-5.66, -1.63, 23.61], [-6.01, 3.06, 22.33], [-3.9, 0.61, 22.33], [-2.82, 3.66, 22.33], [-1.46, 1.46, 22.35], [-3.38, -1.99, 22.34], [-6.49, 0.52, 22.35], [-5.66, -1.63, 21.07], [-1.42, -0.82, 20.82], [-2.52, 1.85, 19.97], [-4.6, 4.23, 19.97], [-5.61, 1.25, 19.97], [-5.6, -3.86, 19.81], [-3.75, -0.47, 19.81], [-1.97, 4.33, 19.81]], "relaxed_positions_A": [[-4.24, -0.81, 7.19], [-2.82, -1.63, 9.37], [-4.24, -2.44, 10.43], [-4.24, -0.81, 11.51], [-2.85, -1.62, 13.58], [-4.27, -0.83, 15.71], [-4.25, -2.42, 16.82], [-2.79, -1.61, 17.8], [-5.65, 1.64, 7.19], [-4.24, 0.82, 9.37], [-5.65, 0.0, 10.43], [-5.65, 1.63, 11.51], [-4.23, 0.81, 13.59], [-5.65, 1.6, 15.67], [-5.66, -0.02, 16.82], [-4.21, 0.84, 17.76], [-2.83, 1.64, 7.19], [-1.41, 0.82, 9.37], [-2.82, 0.0, 10.43], [-2.82, 1.63, 11.51], [-1.39, 0.84, 13.58], [-2.8, 1.64, 15.67], [-2.82, 0.0, 16.69], [-1.42, 0.78, 17.8], [-4.24, 4.08, 7.19], [-2.82, 3.26, 9.37], [-4.24, 2.45, 10.43], [-4.24, 4.08, 11.51], [-2.82, 3.27, 13.59], [-4.26, 4.1, 15.67], [-4.24, 2.45, 16.69], [-2.85, 3.27, 17.76], [-5.65, -3.26, 7.19], [-5.65, 3.26, 9.37], [-5.65, -4.89, 10.43], [-5.65, -3.26, 11.51], [-5.66, 3.27, 13.59], [-5.65, -3.22, 15.71], [-1.41, 7.34, 16.69], [-5.64, 3.23, 17.76], [-1.42, 4.08, 7.19], [-5.65, -1.63, 9.37], [-1.41, 2.45, 10.43], [-1.41, 4.08, 11.51], [-5.65, -1.63, 13.6], [-1.38, 4.06, 15.71], [-1.39, 2.45, 16.82], [-5.65, -1.63, 18.12], [-1.42, -0.81, 7.19], [-1.41, 5.71, 9.37], [-2.82, 4.9, 10.43], [-1.41, -0.81, 11.51], [-1.41, 5.69, 13.58], [-1.41, -0.81, 15.64], [-2.82, 4.9, 16.69], [-1.44, 5.73, 17.8], [-5.65, -1.63, 31.17], [-1.41, -0.81, 31.17], [-2.49, 1.84, 29.76], [-4.59, 4.27, 29.76], [-5.64, 1.23, 29.76], [-5.61, -3.92, 30.0], [-3.68, -0.45, 30.0], [-2.01, 4.38, 30.0], [-1.41, -0.81, 28.68], [-5.65, -1.63, 28.68], [-6.0, 3.06, 27.38], [-3.88, 0.61, 27.38], [-2.83, 3.67, 27.38], [-1.47, 1.49, 27.34], [-3.38, -2.01, 27.34], [-6.45, 0.53, 27.34], [-5.65, -1.63, 26.11], [-1.41, -0.81, 26.11], [-2.47, 1.83, 24.83], [-4.59, 4.28, 24.83], [-5.65, 1.23, 24.83], [-5.59, -3.93, 24.83], [-3.68, -0.43, 24.83], [-2.02, 4.36, 24.83], [-1.41, -0.81, 23.53], [-5.65, -1.63, 23.57], [-6.0, 3.07, 22.27], [-3.9, 0.61, 22.27], [-2.81, 3.66, 22.27], [-1.45, 1.46, 22.3], [-3.36, -1.98, 22.3], [-6.48, 0.53, 22.3], [-5.65, -1.63, 21.02], [-1.41, -0.81, 20.73], [-2.49, 1.84, 19.9], [-4.59, 4.26, 19.9], [-5.63, 1.24, 19.9], [-5.58, -3.85, 19.74], [-3.76, -0.46, 19.74], [-1.95, 4.32, 19.74]], "largest_force_eV_per_A": 0.046}, "run_times": ["structure search with the learned potential PET-MAD and D3 (96 atoms): 255 s on 16 vCPUs (Intel Xeon).", "r²SCAN+rVV10 relaxation of a slab in our DFT code, 7 runs (40 to 96 atoms): 87 to 626 s each on 16 vCPUs (AMD EPYC, Intel Xeon).", "r²SCAN+rVV10 single point of a slab in our DFT code, 7 runs (40 to 96 atoms): 62 to 472 s each on 16 vCPUs (Intel Xeon)."]}